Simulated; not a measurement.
{"formula": "Rh3Ir4Pt2", "space_group": "C2/m", "property": "electric field gradients and quadrupole couplings", "method": {"name": "r²SCAN", "program": "dft", "known_error": "These runs use's own PAW data, which differ from the ground state's."}, "notes": ["The gradients are for atoms at rest. Vzz is the tensor's principal value of largest size. A coupling is the size of eQVzz/h, for the isotope's tabulated quadrupole moment Q (Stone, IAEA, INDC(NDS)-0833, 2021). A site's number counts its element's sites in the structure's order.", "Spin–orbit coupling is left out, which can move the gradients at and beside Ir and Pt. In our tests it moved some heavy elements' by next to nothing, and Bi's in Bi₂Se₃ by over half.", "We haven't compared a gradient at Pt with measurement, so the known error doesn't cover it."], "caution": "Some of these results are doubtful; see the notes after them.", "structure": {"cell": {"a": 11.538, "b": 3.845, "c": 6.103, "beta": 108.35}, "sites": [["Rh", "2a", 0, 0, 0], ["Rh", "4i", 0.109, 0, 0.6596], ["Ir", "4i", 0.2219, 0, 0.3428], ["Ir", "4i", 0.4425, 0, 0.6595], ["Pt", "4i", 0.3351, 0, 0.0004]], "relaxed_in": "r²SCAN", "starting_structure": "a calculated one from the Alexandria database"}, "values": {"sites": {"Rh1": {"Vzz_1e21_V_per_m2": -0.62, "asymmetry": 0.81}, "Rh2": {"Vzz_1e21_V_per_m2": 0.78, "asymmetry": 0.96}, "Ir1": {"Vzz_1e21_V_per_m2": -2.22, "asymmetry": 0.38, "Vzz_axis": "at 49° to its shortest bond (to Ir)", "isotope": "191Ir", "quadrupole_coupling_size_MHz": 43.9, "highest_NQR_line_MHz": 22.5}, "Ir2": {"Vzz_1e21_V_per_m2": 1.5, "asymmetry": 0.86, "Vzz_axis": "along b", "isotope": "191Ir", "quadrupole_coupling_size_MHz": 29.5, "highest_NQR_line_MHz": 16.5}, "Pt": {"Vzz_1e21_V_per_m2": 0.53, "asymmetry": 0.3}}}, "ground_state": {"method": "r²SCAN", "program": "dft", "energy_above_hull_meV_per_atom": 26, "magnetic_order": "none"}, "notes_on_the_results": {"notes": ["By Löwdin's projections in the DFT code, Ir1's d orbitals hold 7.83 electrons, and dxy + dx²−y² − (dxz + dyz)/2 − dz² is −0.01, with z along the axis of Vzz; Ir2's d orbitals hold 7.83 electrons, and dxy + dx²−y² − (dxz + dyz)/2 − dz² is 0.00, with z along the axis of Vzz. These counts move charge from anions to cations, so they compare only between sites with like neighbours, and to about 0.03 electron. A positive imbalance makes Vzz more positive, but uneven p orbitals, which aren't counted, often outweigh it.", "The gradient at Pt is what is left of large parts that cancel.", "The gradient at Ir1 and Ir2 is less sure than the known error says.", "At Rh1, Rh2 and Pt, a coarser mesh of k-points may change the gradient by up to a quarter, or by 0.04 × 10²¹ V/m² where it is small.", "Where the asymmetry is near 1, Vzz's sign and axis say little."]}, "run_times": {"this_property": ["r²SCAN single point with electric field gradients (9 atoms, 3,402 k-points): 64 s on 16 vCPUs (Intel Xeon).", "r²SCAN single point with electric field gradients on a coarser k-mesh as a check (9 atoms, 1,617 k-points): 3.0 min on 4 vCPUs (Intel Xeon).", "r²SCAN single point (9 atoms, 784 k-points): 35 s on 16 vCPUs (Intel Xeon).", "Together these used 38 vCPU-minutes."]}}